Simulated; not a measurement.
{"fragment": "Mo(N(CH3)2)4", "formula": "MoC8H24N4", "covered_by": "H*, 8 in the cell, or 4.8 a nm²", "face": "tetragonal MoSi₂(112)", "about": "Part of a network of reactions for the thermal atomic layer deposition of MoSi2 on itself. The slab was cut from the crystal at rev-vdW-DF2's lattice (a = 3.215, c = 7.867 Å), and is 8.3 Å thick, with its lowest 57% of atoms held and Si outermost. In rev-vdW-DF2 it had the lowest surface energy of 19 endings of 9 low-index faces that aren't polar, each in its smallest cell, at chemical potentials midway between those of the film's equilibria with its two neighbouring solids. In rev-vdW-DF2's tests of this slab with Cl, CO and an adatom, a finer k-mesh than the energies' moved an energy of adsorption by up to 0.02 eV (1.8%), a wider cell (where the site was the same) by 0.03 eV (2.3%), and more held layers by 0.09 eV (7.4%), where the percentages are of those energies' mean size. Its outer atoms shift off their symmetric places, in patterns that lie within 0.02 eV a cell of one another. The film is taken to be this form of the crystal, though it may grow in another, or be amorphous.", "method": "Plane-wave PAW DFT in our DFT code. rev-vdW-DF2 made the structures and vibrations, from starts that learned potentials proposed, and r²SCAN+rVV10, optB88-vdW and RPBE are single points on those structures. optB88-vdW is close kin to rev-vdW-DF2, so their agreement shows little. RPBE has no dispersion, so it binds large fragments too weakly, to the slab and to each other. A star marks what is adsorbed. Energies are electronic, with no zero-point energy unless they say so. PET-MAD ran with D3 dispersion. The slab is Mo32Si80, with its lowest 64 atoms held, in a cell of 1.65 nm² by 30 Å, with a dipole correction. Its k-mesh is 2×2 shifted for structures and 2×2 shifted for energies, which are extrapolated from a Gaussian smearing of 0.2 eV. Each energy had a search for lower electronic states. rev-vdW-DF2's also tested for a magnet, and the other methods have spin only where it found one. In a bond or a structure the slab's atoms are marked (s) and the layer's (l), and z is from the slab's highest atom under the layer alone. Atoms count as bonded within 1.22 times the sum of their covalent radii plus 0.1 Å, and hollows of different stacking aren't told apart. Wavenumbers are with the slab held still, so by the reduced mass the stretch of a bond to one of its atoms is too low, by up to about half where that atom is much the lighter. The layer is held still too, so the stretch of a heavy atom's bond to one of its light atoms can be several times too low. The layer's copies are spectators, and whatever the equation names is added to them. Every structure has that same count, which stay whole on the slab but are arranged anew, and its energy is taken against the layer alone, as its own search arranged it, which needn't be the lowest way. What is added can squeeze the spectators into the rest of a small cell, which can cost more than on a wide face at this coverage. Only a metal atom that is added, bare or in a complex, may bond to spectators, and not if one of its ligands is their like. Any other bond to one counts as another species, and so as another step. Whether such a layer would form, or last at a process's temperature, isn't tested here.", "the_layer_alone_in_rev-vdW-DF2": {"copies_by_their_bonds": {"H to 1 Si": 7, "H to 1 Mo and 1 Si": 1}}, "known_errors": ["Against 9 binding energies of H, O and small molecules on Ru, Rh and Ir, derived from measurements, the mean absolute error was 0.33 eV (29% of the mean size) in rev-vdW-DF2, 0.49 (43%) in r²SCAN+rVV10, 0.33 (29%) in optB88-vdW and 0.29 (25%) in RPBE. In rev-vdW-DF2, all of them were too strong. RPBE's error is mostly that of NH₃ and two alkanes, which it binds too weakly or not at all. In rev-vdW-DF2, 7 differences between them of over 0.2 eV (0.61 on average) were 25% off, and 100% had the right sign. So rev-vdW-DF2 missed our pass mark (0.2 eV and 25%, with differences under 50% off and 85% right in sign). Trends between faces are barely tested. No measured case had a halogen, a precursor or a large ligand, or was on Mo or a compound.", "In all 26 whole reactions that were checked against tabulated enthalpies (of metal halides, carbonyls and RuO₄), all four methods put the way from the gaseous precursor to the film too far uphill, by a mean 1.6 to 1.9 eV a molecule (47% to 57% of the mean size). Their spread doesn't show this error, and how it's shared among the steps is unknown.", "That check is of clean faces. Among spectators only two values were checked, water's binding among O on Ru and CO's barrier to burning among O on Rh (with 0.44 of a layer, against the measured 0.5), and the mean absolute error was 0.18 eV (20% of the mean size) in rev-vdW-DF2, 0.33 (37%) in r²SCAN+rVV10, 0.18 (21%) in optB88-vdW and 0.27 (30%) in RPBE. These are too few for a pass.", "A lower arrangement may exist. A fragment that is no step's reactant has seldom had such a start.", "Of 161 random states and tops on covered faces, a search twice as long from another seed found one lower by over 0.1 eV for 29 (18%), by 1.12 eV at most, and only a higher one for 25. It found one for 1 of the 2 that had none.", "In 14 random cases with no spin in the narrower cells, VASP's r²SCAN+rVV10 gave the saddles' heights over their two ends within 0.008 eV of this program's on average (1.0% of their mean size), and 0.04 eV at worst."], "search": "The learned potential PET-MAD relaxed 56 starts, and then 32 changes to the lowest. The starts brought the free molecule down onto the layer or into a hole in it, or took its poses from the clean face, so a lower form may lie behind a barrier. One more had DFT's state on the clean face, held while the spectators settled. Some were set aside, as it broke up (3 starts). Another learned potential relaxed the lowest again. DFT relaxed 7 of the proposed structures. The given state is from one that was taken from the path of a step.", "reaction": "Mo(N(CH3)2)4(g) → Mo(N(CH3)2)4*", "its_energy_eV": {"covered": {"rev-vdW-DF2": -3.2, "r²SCAN+rVV10": -3.53, "optB88-vdW": -3.21, "RPBE": -0.1, "range": "3.43 eV, 137% of their mean size (0.33 eV without RPBE)", "signs": "agree"}}, "in_rev-vdW-DF2": {"bonded": "Mo to 1 Mo and 2 Si; N to 1 Si (×2)", "bonds_to_the_slab_Å": {"Mo1–Mo(s)": [2.8], "Mo1–Si(s)": [2.89, 2.93], "N24–Si(s)": [1.86], "N33–Si(s)": [1.84]}, "own_bonds_Å": {"Mo1–N6": 1.96, "C2–N6": 1.45, "N6–C7": 1.46, "Mo1–N15": 1.98, "C11–N15": 1.45, "N15–C16": 1.46, "Mo1–N24": 2.26, "C20–N24": 1.48, "N24–C25": 1.49, "Mo1–N33": 2.39, "C29–N33": 1.48, "N33–C34": 1.48}, "bader_charge_e": -0.52, "bader_charges_e": {"Mo1": 1.47, "C2": 0.31, "N6": -1.0, "C7": 0.33, "C11": 0.32, "N15": -1.01, "C16": 0.33, "C20": 0.3, "N24": -1.35, "C25": 0.28, "C29": 0.3, "N33": -1.35, "C34": 0.29}, "work_function_eV": {"the_layer_alone": 4.91, "with_it": 3.54}, "to_the_nearest_spectators_Å": ["H5–H(l) 2.15", "H12–H(l) 2.32", "H36–H(l) 2.33"], "structure_Å": "Mo1 0.00 0.00 1.60; C2 2.30 -1.78 2.43; H3 2.66 -1.41 1.45; H4 3.08 -1.58 3.19; H5 2.18 -2.87 2.35; N6 1.04 -1.15 2.79; C7 0.64 -1.59 4.13; H8 1.34 -1.19 4.88; H9 0.69 -2.69 4.20; H10 -0.37 -1.26 4.37; C11 -2.13 1.91 2.79; H12 -2.59 1.73 1.82; H13 -1.92 2.99 2.87; H14 -2.85 1.66 3.59; N15 -0.90 1.14 2.95; C16 -0.37 1.39 4.29; H17 -0.36 2.47 4.52; H18 -1.02 0.90 5.04; H19 0.65 1.00 4.40; C20 -2.93 -1.16 2.39; H21 -3.34 -0.23 1.98; H22 -2.76 -1.04 3.47; H23 -3.68 -1.96 2.24; N24 -1.66 -1.53 1.72; C25 -1.33 -2.92 2.14; H26 -2.09 -3.61 1.75; H27 -1.33 -2.98 3.24; H28 -0.35 -3.22 1.75; C29 3.00 1.28 2.50; H30 2.79 1.11 3.57; H31 3.47 0.39 2.08; H32 3.72 2.11 2.41; N33 1.75 1.62 1.78; C34 1.34 2.96 2.27; H35 2.05 3.73 1.91; H36 0.34 3.22 1.93; H37 1.36 2.97 3.37; Mo(s) 0.16 0.02 -1.19; Si(s) -1.83 -1.43 -0.13; Si(s) 1.90 1.50 -0.05; H(l) 1.73 -4.79 1.48; H(l) -4.88 1.90 1.49; H(l) -1.30 4.82 1.48"}, "notes": ["So that value says nothing of the layer's effect, and isn't given."], "run_times": ["a search for a fragment's layers with the learned potential PET-MAD (151 atoms): 2,622 s on 16 vCPUs (AMD EPYC).", "anneals by molecular dynamics, and relaxations with a learned potential, and not DFT (120 atoms): 87 s on one shared H100.", "relaxations with a learned potential, and not DFT, 2 runs (120 to 157 atoms): 1 to 2 s each on one shared H100.", "rev-vdW-DF2 relaxation of a slab in our DFT code, 11 runs (120 to 157 atoms): 91 to 2,932 s each on 16 vCPUs (AMD EPYC, Intel Xeon).", "rev-vdW-DF2 single point on a slab in our DFT code, with a search for lower electronic states, 4 runs (120 to 157 atoms): 57 to 579 s each on 16 vCPUs (AMD EPYC, Intel Xeon).", "a search for a fragment's poses with the learned potential PET-MAD (149 atoms): 2,435 s on 16 vCPUs (AMD EPYC).", "a search for a fragment's poses among spectators with the learned potential PET-MAD (157 atoms): 1,037 s on 16 vCPUs (AMD EPYC).", "a search for spectators' places around a held fragment with the learned potential PET-MAD (157 atoms): 289 s on 16 vCPUs (Intel Xeon).", "r²SCAN+rVV10 single point on a slab in our DFT code, with a search for lower electronic states, 2 runs (120 to 157 atoms): 119 to 154 s each on 16 vCPUs (AMD EPYC).", "optB88-vdW single point on a slab in our DFT code, with a search for lower electronic states, 2 runs (120 to 157 atoms): 39 to 85 s each on 16 vCPUs (AMD EPYC, Intel Xeon).", "RPBE single point on a slab in our DFT code, with a search for lower electronic states, 2 runs (120 to 157 atoms): 53 to 80 s each on 16 vCPUs (Intel Xeon).", "rev-vdW-DF2 force constants of an adsorbate by finite differences in our DFT code, 7 runs (157 atoms): 789 to 2,165 s each on 16 vCPUs (AMD EPYC, Intel Xeon)."]}